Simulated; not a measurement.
{"formula": "K3AgNi2F9", "space_group": "C2/m", "property": "Bader charges", "method": {"name": "r²SCAN+U (U = 2.4 eV on Ni), with Bader's analysis of the density", "program": "our DFT code", "known_error": "In our tests on over 100 crystals, our DFT code's and VASP's mean charges of an element differed by 0.01 e in the median, and by about 0.3 e at most, in perchlorates, where our DFT code's match a calculation with all the electrons."}, "notes": ["Sites are numbered by element in the order of the structure's list, and are given only where an element's atoms differ by 0.05 e or more.", "A Bader charge is not an oxidation state: in a salt it's usually smaller, and in an alloy it also counts how the atoms share the space.", "Our own script averages the atoms' charges, and gives any maximum of the density on a bond between two like atoms of a non-metal or metalloid to those atoms.", "The remaining notes are on the crystal's structure and ground state.", "r²SCAN+U can choose the wrong magnetic order, or give one to a crystal that really has none."], "caution": "The crystal's structure or ground state is in some doubt; see the notes after the results.", "structure": {"cell": {"a": 10.157, "b": 5.735, "c": 7.197, "beta": 92.58}, "sites": [["K", "2a", 0, 0, 0], ["K", "4i", 0.3283, 0, 0.672], ["Ag", "2c", 0, 0, 0.5], ["Ni", "4i", 0.3382, 0, 0.1554], ["F", "2b", 0, 0.5, 0], ["F", "4e", 0.25, 0.25, 0], ["F", "4i", 0.1931, 0, 0.3229], ["F", "8j", 0.0732, 0.2575, 0.6872]], "relaxed_in": "r²SCAN+U (U = 2.4 eV on Ni)", "starting_structure": "a calculated one from the Alexandria database"}, "values": {"mean_charges_e": {"K": 0.9, "Ag": 1.22, "Ni": 1.5, "F": -0.77}, "charges_of_unlike_sites_e": {"F1": -0.8, "F2": -0.79, "F3": -0.8, "F4": -0.74}, "mean_basin_volumes_Å3": {"K": 18.4, "Ag": 14.5, "Ni": 8.4, "F": 13.7}}, "ground_state": {"method": "r²SCAN+U", "program": "our DFT code", "energy_above_hull_meV_per_atom": 15, "magnetic_order": "antiferromagnetic"}, "notes_on_the_results": {"notes": ["The remaining notes are on the crystal's structure and ground state.", "The crystal's relaxation began in space group P-3m1 with 15 atoms in the primitive cell, and didn't keep that symmetry.", "Against the structure on which the magnetic orders were first compared, the lowest one's relaxation strains the crystal by up to 3.0% and shifts atoms by up to 0.18 Å.", "The crystal has moments on Ag, which has no U, and in our tests on such compounds the gap in r²SCAN+U was typically a third of HSE06's."]}, "run_times": {"this_property": ["Our DFT code, r²SCAN+U single point with Bader charges (30 atoms, 288 k-points, spin-polarised): 6.9 min on 16 vCPUs (Intel Xeon)."]}}